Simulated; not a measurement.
{"formula": "KTiI3", "space_group": "P1", "property": "magnetic ground state among collinear orders", "method": {"name": "r²SCAN+U+rVV10 (U = 1.4 eV on Ti)", "program": "dft", "known_error": "On oxides and halides with a U in our tests, it told rightly whether a magnet has a net moment or is an antiferromagnet in 158 of 184, missed measured ordered moments by 0.3 μB on average, and gave an order to 10 of 11 that really have none. Its competing phases and elements may have used any of our builds. Put on one zero, their energies agreed within 0.13 meV per atom in nine of ten, but about one magnetic run in fifty ended in another state."}, "notes": ["The moments are spins alone, and a site's is that within a sphere whose radius is about 0.4 of its atom's shortest bond.", "A label such as Ti4 counts that element's sites, in the structure's order.", "The values with spin–orbit coupling rest on a further run, with no atom moved and the spins started along c. All the others leave it out.", "In our tests on five chlorides and bromides, the gap in r²SCAN with a U was up to 1.5 eV too narrow.", "With a U, an order of the d orbitals can distort a crystal far more than it really does."], "caution": "Some of these results are doubtful; see the notes after them.", "structure": {"cell": {"a": 7.046, "b": 13.703, "c": 13.733, "alpha": 119.87, "beta": 90.01, "gamma": 90}, "sites": [["K", "1a", 0, 0, 0], ["K", "1a", 0.0003, 0.6737, 0.3709], ["K", "1a", 0.0042, 0.3003, 0.6766], ["K", "1a", 0.4978, 0.3113, 0.9915], ["K", "1a", 0.503, 0.6792, 0.6873], ["K", "1a", 0.5028, 0.9848, 0.3679], ["Ti", "1a", 0.0833, 0.3237, 0.3482], ["Ti", "1a", 0.0951, 0.6593, 0.0162], ["Ti", "1a", 0.313, 0.9904, 0.6818], ["Ti", "1a", 0.585, 0.6597, 0.0172], ["Ti", "1a", 0.5934, 0.3244, 0.3481], ["Ti", "1a", 0.8129, 0.9912, 0.6825], ["I", "1a", 0.0635, 0.8174, 0.6787], ["I", "1a", 0.0642, 0.1604, 0.8555], ["I", "1a", 0.0638, 0.9973, 0.5139], ["I", "1a", 0.337, 0.5161, 0.4155], ["I", "1a", 0.3379, 0.2022, 0.1565], ["I", "1a", 0.3382, 0.259, 0.4742], ["I", "1a", 0.3389, 0.5935, 0.1479], ["I", "1a", 0.339, 0.8571, 0.0849], ["I", "1a", 0.3401, 0.5263, 0.8206], ["I", "1a", 0.5632, 0.9845, 0.8503], ["I", "1a", 0.5637, 0.1643, 0.6851], ["I", "1a", 0.5646, 0.8214, 0.5085], ["I", "1a", 0.8369, 0.1269, 0.2818], ["I", "1a", 0.8382, 0.3888, 0.2159], ["I", "1a", 0.8376, 0.4523, 0.5456], ["I", "1a", 0.839, 0.4674, 0.9479], ["I", "1a", 0.8387, 0.7259, 0.8915], ["I", "1a", 0.8404, 0.7854, 0.2072]], "relaxed_in": "r²SCAN+U+rVV10 (U = 1.4 eV on Ti)", "starting_structure": "a calculated one from the Materials Cloud three-dimensional crystals database, as copied in the data set Massive Atomic Diversity"}, "values": {"magnetic_order": "ferrimagnetic", "kind_of_order_is_decided_in_this_method": true, "net_moment_μB_per_formula_unit": 0.0, "site_moments_μB": {"Ti4": 1.67, "Ti2": -1.67, "Ti3": -1.68, "Ti1": -1.67, "Ti5": 1.67, "Ti6": 1.68}, "with_spin_orbit": {"sizes_of_spin_moments_μB": {"Ti": 1.67}}, "without_it_on_the_same_k_points": {"sizes_of_spin_moments_μB": {"Ti": 1.67}}, "list_of_orders": [{"order": "the ground state's order (spins opposed in all of the Ti1–Ti5 pairs at 3.49 Å, all of the Ti2–Ti4 pairs at 3.49 Å and none of the Ti4–Ti5 pairs at 7.89 Å)", "energy_meV_per_magnetic_atom": -34}, {"order": "spins opposed in none of the Ti1–Ti5 pairs at 3.49 Å, all of the Ti2–Ti4 pairs at 3.49 Å and none of the Ti4–Ti5 pairs at 7.89 Å", "energy_meV_per_magnetic_atom": -22}, {"order": "spins opposed in none of the Ti1–Ti5 pairs at 3.49 Å, all of the Ti2–Ti4 pairs at 3.49 Å and all of the Ti4–Ti5 pairs at 7.89 Å", "energy_meV_per_magnetic_atom": -22}, {"order": "parallel spins", "energy_meV_per_magnetic_atom": 0}]}, "ground_state": {"method": "r²SCAN+U+rVV10", "program": "dft", "energy_above_hull_meV_per_atom": 23}, "notes_on_the_results": {"notes": ["By their coarse meshes of k-points, the list's energies can be several meV off.", "The crystal's relaxation moved far from the starting structure.", "The crystal's relaxation began in space group P6_3/m with 30 atoms in the primitive cell, and didn't keep that symmetry.", "Its opposed Ti moments are equal, as in an antiferromagnet, and it counts as ferrimagnetic only because no symmetry relates their sites. Spins are opposed in all of the Ti1–Ti5 pairs at 3.45 Å and in all of the Ti2–Ti4 pairs at 3.45 Å.", "This is the lowest state found from 47 collinear starts. The list's distances and energies, per Ti, are from rougher runs with fewer k-points, on the structure relaxed from parallel spins. With the two compared states relaxed and with the full k-points, this state lies 35 meV per Ti below parallel spins. The list leaves out further states, from −22 up.", "The electrons with a U may settle in several states, and this is the lowest that a search found in this cell. The orbitals with a U have less symmetry than the starting structure, and the atoms were free to follow. A run that starts from free atoms' orbitals, with high parallel spins, ends instead in a metal. That lies 44 meV per atom above the lowest state that a search of the orbitals finds, with both on a starting guess that a learned potential had relaxed and DFT hadn't."]}}